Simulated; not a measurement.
{"formula": "Ba2PdAg3Sn4", "space_group": "P-4m2", "property": "optical response and colour of a metal", "method": {"name": "r²SCAN", "program": "dft", "known_error": "In our tests on 21 metals, its reflectance near 633 nm missed the measured one by 4 percentage points in the median, but by 19 to 28 in copper, TiN and AuAl₂, and in an earlier test by 38 in VN."}, "notes": ["The spectrum is that of independent particles, without local fields or spin–orbit coupling. The free electrons' damping isn't calculated, but taken as 0.1 eV. The transitions between bands are smeared by 0.1 eV, and their lifetimes, which would smooth peaks and dips, are left out.", "A reflectance is a flat surface's at normal incidence, and the colour is that of its mirror reflection in daylight. They and ε are means over polarisations. The film is free-standing and has that mean ε, and the sunlight is AM1.5G. The sphere is far smaller than the wavelength, and a value for a range is a mean over photon energy. The dip is the lowest clear local minimum from 390 to 750 nm, and its place is only rough.", "r²SCAN puts the filled d bands of Ag too high, so any transitions from them begin too low, in a true metal by some tenths of an eV.", "The lowest plasmon is taken as the first energy at which ε₁ rises through zero with an ε₂ under 2, or under 5 if that zero is sharp. The strongest peak of energy loss can lie far higher. Over 8 eV ε₁ often grazes zero, so the plasmon can be many eV wide, and another zero could have counted. Its energy hasn't been tested against measurement."], "values": {"unscreened_plasma_energy_of_free_electrons_eV": 4.67, "least_unscreened_plasma_energy_over_polarisations_eV": 2.35, "polarisation_of_plasmon_and_onset": "across c", "lowest_plasmon_eV": 10.95, "interband_onset_eV": null, "reflectance_percent": {"450 nm": 41, "550 nm": 46, "633 nm": 63, "650 nm": 64}, "permittivity_at_633_nm": {"ε1": -7.6, "ε2": 8.8}, "dip_in_reflectance": {"wavelength_nm": 510, "reflectance_percent": 36}, "interband_ε2": {"0.5 eV": 51, "0.75 eV": 33, "1 eV": 34, "1.25 eV": 18, "1.5 eV": 16, "2 eV": 8.0, "3 eV": 8.6, "5 eV": 5.4}, "plasmonic_quality_−ε1/ε2_at_633_nm": 0.86, "colour_CIELAB": {"L*": 75, "a*": 13, "b*": 8, "C*": 16}, "sunlight_absorbed_by_an_opaque_piece_percent": 39, "daylight_through_a_10_nm_film_percent": 48, "width_of_hyperbolic_range_eV": 0.0, "absorption_of_a_small_sphere_in_water_um2_per_um3": {"400 to 700 nm": 27, "700 to 1350 nm": 5.9}, "mean_interband_ε2_from_800_to_2500_nm": 28}, "structure": {"cell": {"a": 4.823, "c": 11.322}, "sites": [["Ba", "2g", 0, 0.5, 0.243], ["Pd", "1a", 0, 0, 0], ["Ag", "1b", 0.5, 0.5, 0], ["Ag", "2g", 0, 0.5, 0.6376], ["Sn", "1c", 0.5, 0.5, 0.5], ["Sn", "1d", 0, 0, 0.5], ["Sn", "2g", 0, 0.5, 0.8851]], "relaxed_in": "r²SCAN", "starting_structure": "a calculated one from the Alexandria database"}, "ground_state": {"method": "r²SCAN", "program": "dft", "energy_above_hull_meV_per_atom": 38, "magnetic_order": "none"}, "notes_on_the_results": {"notes": ["The free electrons' plasma energy is 4.67 eV (5.5 across c and 2.3 along c). The plasmon is given for light polarised across c, where the crystal conducts best. With the transitions between bands, the lowest plasmon lies at 10.95 eV, where that polarisation's ε₁ rises through zero and ε₂, with the free electrons' part, is 0.95.", "Up to 8 eV, the mean ε₂ of the transitions between bands has a local peak of 9.1 at 3.2 eV. For light polarised across c, the ε₂ of the transitions between bands is already over 1 at 0.3 eV, the lowest energy that is looked at, so no onset is given. A clear window, in which it stays under 1 just above the plasmon, is looked for only where the plasmon lies under 5 eV.", "At 633 nm, depending on the polarisation, it reflects 66% across c and 57% along c, a contrast of 9 points.", "Between 0.5 and 5 eV, a small sphere of it in water absorbs with its most prominent peak at 2.27 eV, where its cross-section for each volume is 34 μm² per μm³ and ε is −0.79 + 5.8i for the polarisation that absorbs most. By 5 eV that cross-section has risen further, to 83. The sphere's plasmon needs ε₁ near −3.5 and a small ε₂.", "From 2.32 eV to 4.43 eV, ε₁ is negative for one polarisation and positive for another, and that is the widest of several such stretches. But to count as hyperbolic it has to be larger in size than ε₂ in both, and no such range is 0.05 eV wide. Within that stretch it comes nearest at 3.47 eV, where ε is −2.0 + 7.6i across c and 2.2 + 8.4i along c."]}, "run_times": {"this_property": ["r²SCAN single point with independent-particle optics (10 atoms, 256 k-points, 128-point k-mesh for the optics, 166 bands, k·p interpolation between the k-points): 2.3 min on 4 vCPUs (AMD EPYC)."]}}